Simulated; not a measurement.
{"formula": "Y3InO", "space_group": "P6_3/mmc", "property": "plasma frequency and Fermi velocity", "method": {"name": "r²SCAN", "program": "The DFT code and BoltzTraP2 26.3.1", "known_error": "In our tests on 28 metals, its plasma frequencies missed the measured ones by 13% in the median and were mostly too high, most of all in the magnets Fe and FeSn, at 1.7 and 2.6 times the measured."}, "notes": ["BoltzTraP2 interpolated the bands from 480 irreducible k-points. The sums over the Fermi surface are at 300 K, without spin–orbit coupling. The plasma frequency is Drude's, unscreened. All electrons are taken to have one mean free path λ, which isn't calculated. Correlations that make electrons heavier are left out.", "These are the figures of the magnetic order that is given, and can change much with that order.", "The remaining notes are on the crystal's structure and ground state.", "r²SCAN can give a metal moments that are too large, or that the real one lacks, and can choose the wrong order."], "structure": {"cell": {"a": 6.789, "c": 5.614}, "sites": [["Y", "6h", 0.8338, 0.6676, 0.25], ["In", "2c", "1/3", "2/3", 0.25], ["O", "2a", 0, 0, 0]], "relaxed_in": "r²SCAN", "starting_structure": "a calculated one from the Alexandria database"}, "values": {"plasma_frequency_eV": 2.69, "rms_fermi_velocity_1e5_m_per_s": 3.56, "resistivity_times_mean_free_path_1e-16_ohm_m2": 26.3, "lowest_plasma_frequency_eV": 2.5, "highest_plasma_frequency_eV": 2.79, "resistivity_times_mean_free_path_along_best_axis_1e-16_ohm_m2": 24.6, "resistivity_times_mean_free_path_along_worst_axis_1e-16_ohm_m2": 30.2, "spin_polarisation_of_current_percent": 19}, "ground_state": {"method": "r²SCAN", "program": "dft", "energy_above_hull_meV_per_atom": 26, "magnetic_order": "ferromagnetic", "kind_of_order_is_decided_in_this_method": false}, "notes_on_the_results": {"notes": ["The plasma frequency is 2.79 eV in the ab plane and 2.50 along c, with a root mean square of 2.69.", "The resistivity times λ is 24.6 × 10⁻¹⁶ Ω m² in the ab plane and 30.2 along c, with a harmonic mean of 26.3.", "The mean plasma frequency is 2.08 eV for the majority spin and 1.71 eV for the minority spin, which add in squares. In these sums the two spins have 0.18 and 0.32 states per eV and atom, with root-mean-square velocities of 4.60 and 2.82 × 10⁵ m/s. With one relaxation time, the current's spin polarisation is 19%, in favour of the majority spin.", "The remaining notes are on the crystal's structure and ground state.", "Another structure of this formula, one built by analogy with a form of Pr₃InO, in space group Pm-3m, lies 11 meV per atom below the crystal."]}, "run_times": {"this_property": ["r²SCAN single point with band energies, 7 runs (10 atoms, 576 k-points, spin-polarised): from 15 s (bands at 40 k-points) to 31 s (bands at 480 k-points) on 16 vCPUs (AMD EPYC), summing to 3.0 min.", "BoltzTraP2, band interpolation and Boltzmann transport, 4 runs (10 atoms): from 5 s (14 bands, 40 irreducible k-points) to 8 s (14 bands, 480 irreducible k-points) on 4 vCPUs (AMD EPYC), summing to 24 s.", "Together these used 49 vCPU-minutes."]}}